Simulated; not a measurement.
{"formula": "K2TiF6", "space_group": "Fm-3m", "property": "lattice thermal conductivity", "of": {"temperature_K": 300}, "method": {"name": "harmonic phonons by finite displacements in r²SCAN", "program": "Our DFT code for the forces and phonopy 4.13 for the interpolation, with our own scripts for the force constants and sums", "known_error": "In our tests of r²SCAN, 11 of 136 crystals with a measured structure had an imaginary mode, and in 7 crystals whose lowest mode was at 20i to 73i cm⁻¹, VASP's lay within 9 cm⁻¹ of it."}, "notes": ["The remaining notes are on the crystal's structure and ground state.", "The gap of a halide in r²SCAN is typically 25 to 35% too narrow, by our tests."], "caution": "Some of these results are doubtful; see the notes after them.", "structure": {"cell": {"a": 8.245}, "sites": [["K", "8c", 0.25, 0.25, 0.25], ["Ti", "4a", 0, 0, 0], ["F", "24e", 0.2265, 0, 0]], "relaxed_in": "r²SCAN", "starting_structure": "a calculated one from the Materials Cloud three-dimensional crystals database, as copied in the data set Massive Atomic Diversity"}, "values": {"conductivity_W_per_m_K": null}, "ground_state": {"method": "r²SCAN", "program": "our DFT code", "energy_above_hull_meV_per_atom": 30, "magnetic_order": "none"}, "notes_on_the_results": {"notes": ["No conductivity was calculated, since the Boltzmann equation needs every phonon to be real.", "There are imaginary modes at 3 of the 8 wavevectors that were calculated. The lowest calculated mode is 32i cm⁻¹ at Γ. It has 100% of its kinetic energy on F. F moves furthest. So the crystal would distort at 0 K, unless zero-point motion prevents it. Heat can make such a structure stable, which harmonic phonons can't show.", "The remaining notes are on the crystal's structure and ground state.", "The crystal lies 30 meV per atom above another structure of this formula, a measured one (COD 2310962) in space group P-3m1."]}, "run_times": {"this_property": ["Our DFT code, r²SCAN single point, 12 runs: from 8 s (9 atoms, 4×4×4 k-mesh) to 32 s (18 atoms, 32 k-points) on 4 vCPUs (Intel Xeon), summing to 4.5 min.", "Our DFT code, r²SCAN single point, 24 runs (36 atoms, 16 k-points): 10 to 30 s each on 16 vCPUs, summing to 7.9 min.", "Our DFT code, r²SCAN DFPT permittivity and Born charges with their ground state (9 atoms, 4×4×4 k-mesh, further k-points of its own for the field's response): 16 s on 4 vCPUs (Intel Xeon).", "phonopy, phonon spectrum and thermal properties from given force constants (9 atoms): 2 s on 4 vCPUs (Intel Xeon).", "phonopy, phonon density of states from given force constants (9 atoms): 3 s on 4 vCPUs (Intel Xeon).", "Together these used 2.4 vCPU-hours."]}}